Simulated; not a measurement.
{"formula": "ZnBeF4", "space_group": "I-4", "property": "spin–orbit splittings at the band edges", "method": {"name": "r²SCAN with spin–orbit coupling", "program": "dft", "known_error": "In our tests on 11 semiconductors with no atom heavier than tellurium, r²SCAN's split-off energies were typically 5% under the measured ones (in Carrier and Wei, arXiv:cond-mat/0403409), while its gaps are usually too narrow, and its spin splittings have had only one test against measurement (Sakano et al., arXiv:1205.3005)."}, "notes": ["The bands, and so the gap, were made self-consistent with spin–orbit coupling, with no atom moved.", "Coordinates of k are in the reciprocal axes of the conventional cell.", "The remaining notes are on the crystal's structure and ground state.", "The gap of a halide in r²SCAN is typically 25 to 35% too narrow, by our tests."], "values": {"r²SCAN_gap_without_the_coupling_eV": 6.42, "r²SCAN_gap_with_the_coupling_eV": 6.41, "valence_top_at": "zone-boundary point k = (0.5, 0, 0.5)", "conduction_bottom_at": "Γ", "valence_spin_splitting_meV": 0, "valence_spin_splitting_coefficient_α_eV_Å": "under 0.05", "conduction_spin_splitting_meV": 0, "conduction_spin_splitting_coefficient_α_eV_Å": "under 0.05"}, "structure": {"cell": {"a": 5.044, "c": 7.61}, "sites": [["Zn", "2a", 0, 0, 0], ["Be", "2c", 0, 0.5, 0.25], ["F", "8g", 0.1356, 0.2861, 0.1353]], "relaxed_in": "r²SCAN", "starting_structure": "a calculated one from the Alexandria database"}, "ground_state": {"method": "r²SCAN", "program": "dft", "energy_above_hull_meV_per_atom": 98, "magnetic_order": "none"}, "notes_on_the_results": {"notes": ["Without the coupling, neither edge is a threefold level that lies clear of the other bands, so no split-off energy is given.", "Spins at the valence edge: the band's two branches lie within 1 meV of each other. Near the zone-boundary point k = (0.5, 0, 0.5) they have no splitting that is linear in k, or one with a coefficient under 0.05 eV Å. The fit gives about 0.033, which is too small to be resolved here.", "Spins at the conduction edge: the band's two branches lie within 1 meV of each other. Near Γ they have no splitting that is linear in k, or one with a coefficient under 0.05 eV Å."]}, "run_times": {"this_property": ["r²SCAN+SOC single point with band energies (6 atoms, 5×5×5 k-mesh, with a search for the band edges over many further k-points): 6 s on 16 vCPUs (Intel Xeon)."]}}